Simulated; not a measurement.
{"formula": "Pr4O4(PO4)Cl", "space_group": "Pmn2_1", "property": "electric field gradients and quadrupole couplings", "method": {"name": "r²SCAN", "program": "our DFT code", "known_error": "In our tests on 74 crystals, 83 quadrupole couplings of various elements lay typically 10% from the measured ones, and within 25% four times in five, though small ones can be far off."}, "notes": ["The gradients are for atoms at rest. Vzz is the tensor's principal value of largest size. A coupling is the size of eQVzz/h, for the isotope's tabulated quadrupole moment Q (Stone, IAEA, INDC(NDS)-0833, 2021). A site's number counts its element's sites in the structure's order.", "Any hyperfine field from the 4f moments of Pr is left out.", "The remaining notes are on the crystal's structure and ground state.", "Pr is calculated as trivalent, with its 4f electrons held in the core, so their moment and levels are left out. Its PAW file is pslibrary's, regenerated with an added f projector that was set by agreement with VASP.", "Pr's filled 4f level can really lie above the anions' bands, and narrow the gap greatly.", "The gap in r²SCAN is usually too narrow, unless a real 4f level lies inside it."], "caution": "The crystal's structure or ground state is in some doubt; see the notes after the results.", "structure": {"cell": {"a": 13.161, "b": 5.824, "c": 5.885}, "sites": [["Pr", "4b", 0.1599, 0.0116, 0], ["Pr", "4b", 0.1668, 0.4927, 0.4717], ["P", "2a", 0, 0.5271, 0.9393], ["O", "2a", 0, 0.4392, 0.69], ["O", "2a", 0, 0.7919, 0.9326], ["O", "4b", 0.0944, 0.4359, 0.064], ["O", "4b", 0.2335, 0.7548, 0.7406], ["O", "4b", 0.2531, 0.7589, 0.2329], ["Cl", "2a", 0, -0.0221, 0.4057]], "relaxed_in": "r²SCAN", "starting_structure": "a calculated one from the Materials Project"}, "values": {"sites": {"Pr1": {"Vzz_1e21_V_per_m2": null}, "Pr2": {"Vzz_1e21_V_per_m2": null}, "P": {"Vzz_1e21_V_per_m2": 0.98, "asymmetry": 0.58}, "O1": {"Vzz_1e21_V_per_m2": 8.18, "asymmetry": 0.25, "isotope": "17O", "quadrupole_coupling_size_MHz": 5.06, "highest_NQR_line_MHz": 1.5}, "O2": {"Vzz_1e21_V_per_m2": 8.98, "asymmetry": 0.4, "isotope": "17O", "quadrupole_coupling_size_MHz": 5.56, "highest_NQR_line_MHz": 1.62}, "O3": {"Vzz_1e21_V_per_m2": 7.78, "asymmetry": 0.3, "isotope": "17O", "quadrupole_coupling_size_MHz": 4.82, "highest_NQR_line_MHz": 1.42}, "O4": {"Vzz_1e21_V_per_m2": 1.46, "asymmetry": 0.59, "isotope": "17O", "quadrupole_coupling_size_MHz": 0.904, "highest_NQR_line_MHz": 0.256}, "O5": {"Vzz_1e21_V_per_m2": 1.17, "asymmetry": 0.31, "isotope": "17O", "quadrupole_coupling_size_MHz": 0.724, "highest_NQR_line_MHz": 0.213}, "Cl": {"Vzz_1e21_V_per_m2": -4.39, "asymmetry": 0.73, "Vzz_axis": "towards a neighbouring O", "isotope": "35Cl", "quadrupole_coupling_size_MHz": 8.67, "highest_NQR_line_MHz": 4.7}}}, "ground_state": {"method": "r²SCAN", "program": "our DFT code", "energy_above_hull_meV_per_atom": 2, "magnetic_order_without_4f_moments": "none"}, "notes_on_the_results": {"notes": ["In 10²¹ V/m², Vzz comes out as −13.8 (asymmetry 0.39) at Pr1 and −16.4 (asymmetry 0.25) at Pr2. That isn't given as a value, since the 4f electrons are frozen as a round shell, which leaves out their own gradient.", "By Löwdin's projections, Cl's p orbital along the axis of Vzz holds 1.88 electrons, and the two across it 1.85 each on average. These counts move charge from anions to cations, so they compare only between sites with like neighbours, and to about 0.03 electron. In our tests an imbalance of under 0.2 electron followed the gradient poorly.", "The remaining notes are on the crystal's structure and ground state.", "The crystal's relaxation moved far from the starting structure."]}, "run_times": {"this_property": ["Our DFT code, r²SCAN single point with electric field gradients (28 atoms, 100 k-points): 19 s on 16 vCPUs (AMD EPYC).", "Our DFT code, r²SCAN single point (28 atoms, 100 k-points): 25 s on 16 vCPUs (AMD EPYC).", "Together these used 12 vCPU-minutes."]}}